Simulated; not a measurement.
{"formula": "VPd6Zn", "space_group": "P4/mmm", "property": "Bader charges", "method": {"name": "r²SCAN, with Bader's analysis of the density", "program": "our DFT code", "known_error": "In our tests on over 100 crystals, our DFT code's and VASP's mean charges of an element differed by 0.01 e in the median, and by about 0.3 e at most, in perchlorates, where our DFT code's match a calculation with all the electrons."}, "notes": ["Sites are numbered by element in the order of the structure's list, and are given only where an element's atoms differ by 0.05 e or more.", "A Bader charge is not an oxidation state: in a salt it's usually smaller, and in an alloy it also counts how the atoms share the space.", "Our own script averages the atoms' charges, and gives any maximum of the density on a bond between two like atoms of a non-metal or metalloid to those atoms.", "Electrons between the atoms, as in an electride, count as an atom's unless the density has a maximum there.", "The remaining notes are on the crystal's structure and ground state.", "r²SCAN can give a metal moments that are too large, or that the real one lacks, and can choose the wrong order."], "structure": {"cell": {"a": 3.869, "c": 7.729}, "sites": [["V", "1a", 0, 0, 0], ["Pd", "1c", 0.5, 0.5, 0], ["Pd", "1d", 0.5, 0.5, 0.5], ["Pd", "4i", 0, 0.5, 0.2451], ["Zn", "1b", 0, 0, 0.5]], "relaxed_in": "r²SCAN", "starting_structure": "a calculated one from the Alexandria database"}, "values": {"mean_charges_e": {"V": 1.32, "Pd": -0.31, "Zn": 0.54}, "charges_of_unlike_sites_e": {"Pd1": -0.37, "Pd2": -0.22, "Pd3": -0.32}, "mean_basin_volumes_Å3": {"V": 9.8, "Pd": 15.7, "Zn": 11.4}}, "ground_state": {"method": "r²SCAN", "program": "our DFT code", "energy_above_hull_meV_per_atom": 0, "magnetic_order": "antiferromagnetic"}, "run_times": {"this_property": ["Our DFT code, r²SCAN single point with Bader charges (16 atoms, 392 k-points, spin-polarised): 36 s on 16 vCPUs (AMD EPYC)."]}}